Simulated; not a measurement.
{"film": "CoSi2", "face": "CoSi₂(110)", "precursor": "CoH(PF3)4", "co_reactants": ["SiH2Cl2"], "about": "A calculated cycle of thermal atomic layer deposition (ALD), in growth on one face of the film itself, so it says nothing of nucleation on another material. Its values are calculated, and use a measurement only where they say so. The precursor and the process may never have been tried, and volatility wasn't calculated. * marks an adsorbed species, (g) a gas and (s) a solid. Formulas show which atoms are joined, and no multiple bonds.", "caveat": "In rev-vdW-DF2's tests of this slab with Cl, CO and an adatom, a finer k-mesh than the energies' moved an energy of adsorption by up to 0.03 eV (1.8%), a wider cell (where the site was the same) by 0.02 eV (1.3%), and more held layers by 0.03 eV (1.8%), where the percentages are of those energies' mean size.", "series": ["Thermal ALD on CoSi₂(110) with SiH2Cl2, in which the metal's precursor changes", "Thermal ALD on CoSi₂(110) from CoH(PF3)4, in which the co-reactant changes", "Thermal ALD from CoH(PF3)4 and SiH2Cl2, in which the film or its face changes"], "conditions": "CoH(PF3)4 at 10 Pa for 2 s, then SiH2Cl2 at 100 Pa for 10 s, each followed by 5 s in vacuum.", "method": {"slab": "The slab was cut from the crystal at rev-vdW-DF2's lattice (a = 5.349 Å), and is 7.6 Å thick, with its lowest 60% of atoms held and Co and Si outermost. In rev-vdW-DF2 its surface energy is 16% above that of the lowest face that was tried, (111), at chemical potentials midway between those of the film's equilibria with its two neighbouring solids.", "dft": "Plane-wave PAW DFT in our DFT code. Each adsorbed fragment and each step was calculated alone on a slab about 11 to 14 Å wide. Learned potentials proposed poses and paths, and rev-vdW-DF2 gave the structures and the adsorbates' harmonic vibrations. r²SCAN+rVV10, optB88-vdW and RPBE are single points on those. optB88-vdW is close kin to rev-vdW-DF2, so their agreement shows little. RPBE has no dispersion, and can leave a molecule unbound on those structures, which acts as a false barrier to its landing, so its kinetics means little for bulky precursors.", "network": "The steps were listed by rule: the loss of each ligand, the scissions of small fragments, chosen transfers of H and of ligands, and the ways to volatile products. A step outside that list may be faster. A metal complex or silane that any of our cycles doses is taken only in the pose in which it lands, even where a step makes it on the face. Some have a form that is lower by 0.2 to about 2 eV, so such a step can be far too slow.", "rates": "Harmonic transition-state theory, on the adsorbates' own modes less a saddle's lowest, with those under 50 cm⁻¹ raised to that, and ideal gases with their full entropy. There's no tunnelling, and equivalent paths count once. Diffusion and a molecule's landing in its adsorbed state are assumed to have no barrier. An atom joins or leaves a solid, with no barrier, as a bare adatom. On a flat face a lone one usually lies well above the solid, so the last ligand may leave more easily at a real step or island. A metal atom can also do so with one of the face's O, as at a kink, and in a further run with one halogen. Either can give etching, which may or may not be real. Where DFT's layers of a compound film's own elements, or of Al or Zn, gather into islands, atoms also pass straight between those and the solids, which can speed etching as well as growth, though a step's values are a lone adatom's. Other atoms first have to leave theirs.", "simulation": "Our own mean-field rate equations, with 15 sites a nm² and nothing fitted to measurements, ran from the clean face for up to 100 cycles. Residues can go on building up for thousands, so even a growth that isn't marked as still changing may later fall, or stop. By-products never return, one with a metal, Si or B but no C or H leaves no faster than its vapour pressure in that functional allows (where it isn't also a reactant, and the calculated solids and 100 Pa of O2 can make it up; RPBE's is often many powers of ten above the others', and can give false etching), and the face keeps its structure. In a cycle, residues stay on top and block the face, and a solid that their chemical potentials favour is only noted. The precursor was also run by itself, on the steps that all its cycles on this face share, and once more with its metal's carbides, nitrides, oxides and phosphides free to grow and one atomic layer of the film within reach. Any carbon of its own can also become graphite, with no barrier, in a third such run, and in no other. In those three its own O, and its N except on a nitride, are crowded as its other fragments are. No other solid has a surface of its own, so the model can miss the growth of an oxide that ends a real window. The cycles ended sooner only where they repeated exactly, or were very slow to integrate. Any others are marked as still changing if their deposit varied by over 5% plus 0.005 atoms a nm² in the last 30, unless they swing. A swing's mean can depend on the time steps. The metal and each calculated compound of the film's two elements can grow, with no barrier to nucleation or to mixing, though a bare metal atom reaches a compound only through its pure solid, and one atomic layer of the earlier film can react in each cycle, or in the whole of a reactant's run by itself. Many windows rest on that depth. Si or B that nothing takes up stays adsorbed, so its dose limits itself by assumption. Bare foreign adatoms that are under 1e-20 a site name no solid, unless the face also holds islands of them, or bare carbon chains.", "crowding": "A fragment's binding weakens as in DFT's layers of it, or of one with the same two or more atoms other than H, and steeply beyond the densest, which a small cell can make too sharp for a large ligand. Any other, and NH3, is raised by the layer's spreading pressure times its van der Waals footprint, and if it's volatile by at most its binding. Any attraction in DFT's layers is left out, unless single atoms gather into islands. A gas with a calculated vapour pressure counts as volatile above 1e-4 Pa, a sharp switch that can itself start or stop the growth. Only this cycle's own layers lend their curves, so another cycle on this face may crowd the same fragment differently. A molecule that may lie on top of the layer takes almost no room, so one that evaporates slowly can pile up past a layer. A metal complex's saddle is raised as its reactants are, and any other by the mean of its two sides. There are no hydrogen bonds between unlike species, so NH3 and H2O are hindered too much. In 5678 of our rev-vdW-DF2 calculations of a fragment or a saddle in a layer of another, made after this rule was chosen, the mean rise was 0.52 eV, and 0.80 eV by this rule, whose mean error was 0.50 eV (77% of the rises' mean size). 40% of those layers were of O, CO, Cl or F, and 75% on pure metals. A full layer can jam, since a step's products need their whole size in it, which can give a false lack of growth. Growth can be very sensitive to those sizes: making one residue 7% smaller cut one cycle's a hundredfold, and giving fragments that differ only in H their own sizes, in place of one, moved some onsets by over 200 K, in several functionals alike. The model also assumes that H crowds only H, that bare metal atoms crowd only each other, that a co-reactant's own O, N, halogen, Si, B, Al or Zn species crowd only each other (but for O beside a halide or oxide precursor), and that all the rest crowd each other. In DFT's layers those groups do crowd each other. The assumption stands in for a real layer's defects and for reactions on top of it, so the groups' amounts can add up to more than a real face holds. One further run has a single group."}, "checks_against_measurements": ["This model missed our pass mark against published processes (70% of each outcome right, and temperatures within 50 K, better than guessing their median and 75% in order). So did an earlier version, whose cases guided its changes. It ran at its own doses, on flat faces, and is fitted to no case, but wasn't built blind to any. Growth counted, self-limited or not, at any temperature that the paper tried, unless one foreign solid stayed favoured. The figures are rev-vdW-DF2's. Its new cases are too few for a pass. Of 6 processes that grew the metal, it grew it in 3, but all of those are just old cases with one more dose. In 6 that grew an oxide or a nitride, it grew no metal, but nothing else either. For 7 precursors, its temperatures of decomposition were a mean 219 K from the published ones (42% of the absolute temperature; +162 K with its sign), or 120 K (23%; +40 K) if their carbon can become graphite, against 85 K for guessing their median. Many of the published ones are only upper bounds, and one is disputed. On the old cases, which are no test of the changes, it grew the metal in 19 of the 24 that did (RPBE in 4, and rev-vdW-DF2 in 2 if every adsorbate crowds every other), and wrongly in 3 of the 11 that didn't. It was off by 78 K (16%; +58 K) in 18 lowest reported temperatures of growth, against 47 K for guessing, and by 267 K (50%; +255 K) in 8 of decomposition, or 126 K (24%; +37 K) with graphite, against 86 K. Temperatures outside 50 to 650 °C count as those ends, and without graphite 9 of the 15 precursors didn't decompose below 650 °C. Most of the processes that grew the metal burn the ligands of Ru, Rh or Ir, and none confirms the model's growth from a chloride, or of a silicide or an aluminide.", "The model also missed our pass mark on published processes for Co, Cu, Ni, Pt, W and four nitrides, with no silicide or aluminide among them. They were listed beforehand, but the model was then changed after runs on closely related cycles, and a few weren't calculated. In rev-vdW-DF2 it grew the metal in 13 of 15 that did (7 if every adsorbate crowds every other, and 4 in RPBE), though two of those were only a Cu precursor's own decomposition. The count stayed at 13 until more of nitrogen's steps were added, which made it 14, but that came after these results had been seen, so the gain is no test. It grew the metal in just 2 of 12 more that had been set aside as poorer tests. It grew a conducting nitride in 2 of 10 that did, and only from 450 °C. Of 28 that gave an oxide, another nitride or nothing, it wrongly grew the conductor in 11 (4 with that crowding), and nothing in 14. With O₂ or O₃ as the only co-reactant, all 12 processes of Co, Cu, Ni and W really gave oxides, but it gave the metal in 7. It was off by a mean 122 K (23% of the absolute temperature; +89 K with its sign) in 11 lowest reported temperatures of growth, most of all on the nitrides, against 79 K for guessing their median. In 11 temperatures of decomposition, many only bounds and none on Cu or Ni, it was off by 264 K (51%; +264 K), or 135 K (26%; +84 K) with graphite, against 66 K. Those figures count as 650 °C the 2 that didn't grow below that, and the 7 that didn't decompose (1 with graphite).", "Against the tabulated enthalpies of 26 whole reactions of 12 precursors (halides, carbonyls and RuO₄), for each molecule of precursor, the mean absolute error was 1.57 eV (47% of the mean size) in rev-vdW-DF2, 1.59 (47%) in r²SCAN+rVV10, 1.94 (57%) in optB88-vdW and 1.76 (52%) in RPBE. Every one was too far uphill in every method, so the methods' spread doesn't show this error. VASP repeated three of them in all but RPBE, and was a further 0.05 to 0.36 eV uphill (2% to 13% of the error). In rev-vdW-DF2, 93 differences between them of over 0.3 eV (5.1 on average) were 15% off, and 95% had the right sign. So rev-vdW-DF2 missed our pass mark (0.5 eV and 15%). For 3 that burn two precursors' ligands, the mean absolute error was 5.53 eV (8.9% of the mean size) in rev-vdW-DF2, 4.46 (7.1%) in r²SCAN+rVV10, 5.67 (9.1%) in optB88-vdW and 4.88 (7.8%) in RPBE. So rev-vdW-DF2 missed our pass mark (the same).", "Against 15 barriers of small molecules on Ru, Rh, Ir and NiAl, derived from measurements (three are those of functionals that match molecular beams, one of them RPBE), the mean absolute error was 0.41 eV (46% of the mean size) in rev-vdW-DF2, 0.50 (55%) in r²SCAN+rVV10, 0.35 (39%) in optB88-vdW and 0.16 (18%) in RPBE. On average rev-vdW-DF2 put the 7 from the gas 0.56 eV (77%) too low, the 5 splittings on the surface 0.29 eV (31%) too low and the 3 recombinations 0.28 eV (22%) too high. In rev-vdW-DF2, 29 differences between them of over 0.2 eV (0.87 on average) were 58% off, and 86% had the right sign. So rev-vdW-DF2 missed our pass mark (0.2 eV and 25%, with differences under 50% off and 85% right in sign). RPBE met it. Trends between faces are barely tested. No measured case had a halogen, a precursor or a large ligand, or was on Mo or a silicide.", "Against 9 binding energies of H, O and small molecules on Ru, Rh and Ir, derived from measurements, the mean absolute error was 0.33 eV (29% of the mean size) in rev-vdW-DF2, 0.49 (43%) in r²SCAN+rVV10, 0.33 (29%) in optB88-vdW and 0.29 (25%) in RPBE. In rev-vdW-DF2, all of them were too strong. RPBE's error is mostly that of NH₃ and two alkanes, which it binds too weakly or not at all. In rev-vdW-DF2, 7 differences between them of over 0.2 eV (0.61 on average) were 25% off, and 100% had the right sign. So rev-vdW-DF2 missed our pass mark (0.2 eV and 25%, with differences under 50% off and 85% right in sign). Trends between faces are barely tested. No measured case had a halogen, a precursor or a large ligand, or was on Mo or a compound."], "this_network": {"fragments": 60, "steps": {"with a saddle": 71, "with no saddle on their lowest proposed path": 1, "with an estimated top": 3, "dropped, since a fragment of theirs falls apart by itself": 5}, "layers": 11}, "how_steps_are_given": "Each functional's list is the reaction energy and the barrier (electronic, in eV), and log10 of the rate constant per second at 200, 300 and 400 °C. All are for the bare face, and count from reactants that lie apart, so crowding changes them. A rate is the constant times each reactant's coverage, and a landing's is for one site at its dose's pressure. The bonds and the prefactor are rev-vdW-DF2's, and the prefactor goes with the electronic barrier at 300 °C. The lists of fastest steps rank only scissions, chosen transfers and desorption, and not additions or most other reverse steps, which may be faster.", "cycle": {"simulation": "rev-vdW-DF2's at 400 °C", "outcome": "no growth of CoSi2", "route": "A closed route for one unit of film, which doesn't run at any useful rate. It's pieced together from the commonest steps in any of that simulation's cycles, with a preference for taking up a co-reactant and for ordinary by-products.", "net": {"reaction": "CoH(PF3)4(g) + 2 SiH2Cl2(g) → CoSi2(s) + 4 PF3(g) + 1/2 H2(g) + 4 HCl(g)", "electronic energy, and free energy at 200, 300 and 400 °C with each gas at 1 bar, in eV": {"rev-vdW-DF2": [3.48, -0.59, -1.36, -2.12], "r²SCAN+rVV10": [4.55, 0.49, -0.29, -1.05], "optB88-vdW": [3.86, -0.2, -0.97, -1.74], "RPBE": [3.03, -1.04, -1.81, -2.57]}, "agreement": "The functionals agree on the sign at 300 °C, where they differ by up to 1.52 eV, or 137% of its mean size.", "by_other_methods": {"about": "Enthalpy at 298 K, partly from measurement. The gases and the solid's free atoms are in each method, in Gaussians, with rev-vdW-DF2's vibrations. The atoms condense by their elements' measured enthalpies of sublimation (CRC Handbook, 2000), and a compound forms from its elements in rev-vdW-DF2. It has no spin–orbit coupling, whose lowering of a heavy atom would put deposition further downhill. No rate or simulation uses it. Against the tabulated enthalpies of 12 reductions of gaseous halides and oxides by H₂, the mean absolute error was 0.46 eV (20% of the mean size) in ωB97M-V, 0.55 (23%) in ωB97M(2) and 0.35 (15%) in CCSD(T). So ωB97M-V missed our pass mark (0.5 eV and 15%). On the 26 reactions by which the slabs' methods were checked, the mean absolute error was 0.72 eV (21% of the mean size) in ωB97M-V, 0.85 (25%) in ωB97M(2) and 0.32 (9.4%) in CCSD(T). On the 3 that burn ligands, the mean absolute error was 1.68 eV (2.7% of the mean size) in ωB97M-V, 1.68 (2.7%) in ωB97M(2) and 0.32 (2.1%) in CCSD(T) (on the 1 that gave a value). No scored case had Rh or Ir. The double hybrid ωB97M(2) can break down on Ni and Co complexes: it gives 4.0 eV for Ni(CO)4 → Ni + 4 CO, over twice CCSD(T)'s 1.9. No scored case had Co.", "enthalpy_at_25_°C_eV": {"ωB97M-V": 2.29, "ωB97M(2)": 5.42}}}, "doses": [{"dose": "CoH(PF3)4", "sum": "CoH(PF3)4(g) → Co* + 4 PF3(g) + 1/2 H2(g)", "steps": [{"step": "CoH(PF3)4(g) → CoH(PF3)4*", "rev-vdW-DF2": [-0.54, 0.0, 3.6, 3.3, 2.8], "r²SCAN+rVV10": [-0.65, 0.0, 3.6, 3.6, 3.5], "optB88-vdW": [-0.75, 0.0, 3.6, 3.6, 3.5], "RPBE": [0.27, 0.27, -4.5, -3.8, -3.3]}, {"step": "CoH(PF3)4* → Co(PF3)4* + H*", "rev-vdW-DF2": [0.33, 0.55, 8.0, 8.8, 9.5], "r²SCAN+rVV10": [0.26, 0.59, 7.5, 8.5, 9.2], "optB88-vdW": [0.31, 0.54, 8.0, 8.9, 9.5], "RPBE": [0.83, 1.01, 3.1, 4.8, 6.0], "bonds_at_the_saddle": "Co–H 2.33 Å", "log10_prefactor": 13.6}, {"step": "Co(PF3)4* → Co(PF3)3* + PF3*", "rev-vdW-DF2": [-2.9, 0.36, 7.2, 7.9, 8.4], "r²SCAN+rVV10": [-3.31, 0.17, 9.3, 9.6, 9.8], "optB88-vdW": [-2.71, 0.45, 6.3, 7.1, 7.7], "RPBE": [-2.54, 0.93, 1.2, 2.9, 4.1], "bonds_at_the_saddle": "Co–P 2.22 Å", "log10_prefactor": 11.1}, {"step": "Co(PF3)3* → Co(PF3)2* + PF3*", "rev-vdW-DF2": [-0.24, 0.82, 3.9, 5.4, 6.5], "r²SCAN+rVV10": [-0.16, 1.01, 1.9, 3.8, 5.1], "optB88-vdW": [-0.28, 0.79, 4.3, 5.7, 6.8], "RPBE": [-0.44, 0.87, 3.4, 5.0, 6.2], "bonds_at_the_saddle": "Co–P 2.17 Å", "log10_prefactor": 12.7}, {"step": "Co(PF3)2* → Co(PF3)* + PF3*", "rev-vdW-DF2": [-1.62, 0.39, 9.0, 9.7, 10.2], "r²SCAN+rVV10": [-1.81, 0.46, 8.2, 9.0, 9.6], "optB88-vdW": [-1.46, 0.45, 8.3, 9.1, 9.7], "RPBE": [-1.59, 0.47, 8.0, 8.9, 9.5], "bonds_at_the_saddle": "Co–P 2.15 Å", "log10_prefactor": 13.1}, {"step": "Co(PF3)* → Co* + PF3*", "rev-vdW-DF2": [-0.19, 0.79, 4.2, 5.7, 6.7], "r²SCAN+rVV10": [-0.12, 0.9, 3.0, 4.7, 5.8], "optB88-vdW": [-0.24, 0.83, 3.8, 5.4, 6.4], "RPBE": [-0.26, 0.84, 3.7, 5.2, 6.3], "bonds_at_the_saddle": "Co–P 2.35 Å", "log10_prefactor": 12.6}, {"step": "PF3* → PF3(g)", "times": "4", "rev-vdW-DF2": [1.46, 1.46, 2.0, 4.5, 6.3], "r²SCAN+rVV10": [1.79, 1.79, -1.5, 1.6, 3.8], "optB88-vdW": [1.47, 1.47, 1.9, 4.4, 6.2], "RPBE": [0.94, 0.94, 7.6, 9.1, 10.1], "log10_prefactor": 17.3}, {"step": "2 H* → H2*", "times": "1/2", "rev-vdW-DF2": [0.13, 0.34, 10.7, 11.4, 11.8], "r²SCAN+rVV10": [0.29, 0.49, 9.2, 10.1, 10.7], "optB88-vdW": [0.09, 0.34, 10.7, 11.4, 11.8], "RPBE": [0.07, 0.31, 11.1, 11.7, 12.1], "bonds_at_the_saddle": "H–H 1.38 Å", "log10_prefactor": 14.4}, {"step": "H2* → H2(g)", "times": "1/2", "rev-vdW-DF2": [0.39, 0.39, 11.3, 11.8, 12.2], "r²SCAN+rVV10": [0.52, 0.52, 9.9, 10.7, 11.2], "optB88-vdW": [0.36, 0.36, 11.6, 12.1, 12.4], "RPBE": [0.22, 0.22, 13.0, 13.1, 13.1], "log10_prefactor": 15.3}]}, {"dose": "SiH2Cl2", "sum": "Co* + 2 SiH2Cl2(g) → CoSi2(s) + 4 HCl(g)", "steps": [{"step": "SiH2Cl2(g) → SiH2Cl2*", "times": "2", "rev-vdW-DF2": [0.0, 4.9, 4.9, 4.8], "r²SCAN+rVV10": [-0.48, 0.0, 4.9, 4.9, 4.8], "optB88-vdW": [-0.5, 0.0, 4.9, 4.9, 4.8], "RPBE": [0.17, 0.17, -0.5, 0.0, 0.5]}, {"step": "SiH2Cl2* → SiHCl2* + H*, with no saddle by assumption", "times": "2", "note": "Many starts of SiH2Cl2* fell apart as they relaxed on the learned potential PET-MAD, so the simulation lets it split and rejoin with no saddle, beside any path that has one. DFT didn't test that.", "reaction_energy_eV": {"rev-vdW-DF2": -0.88, "r²SCAN+rVV10": -1.17, "optB88-vdW": -0.73, "RPBE": -0.7}}, {"step": "SiHCl2* → SiCl2* + H*", "times": "2", "rev-vdW-DF2": [0.01, 0.06, 13.0, 13.0, 13.1], "r²SCAN+rVV10": [-0.03, 0.03, 13.0, 13.1, 13.1], "optB88-vdW": [0.02, 0.09, 12.7, 12.8, 12.9], "RPBE": [0.06, 0.09, 12.6, 12.8, 12.9], "bonds_at_the_saddle": "Si–H 2.21 Å", "log10_prefactor": 13.6}, {"step": "SiCl2* → SiCl* + Cl*", "times": "2", "rev-vdW-DF2": [-0.48, 0.34, 9.2, 9.9, 10.3], "r²SCAN+rVV10": [-0.7, 0.31, 9.6, 10.1, 10.5], "optB88-vdW": [-0.32, 0.47, 7.9, 8.7, 9.3], "RPBE": [-0.48, 0.35, 9.2, 9.8, 10.2], "bonds_at_the_saddle": "Si–Cl 2.61 Å", "log10_prefactor": 12.8}, {"step": "SiCl* → Cl* + Si*", "times": "2", "rev-vdW-DF2": [0.95, 2.8, 4.5, 5.8], "r²SCAN+rVV10": [0.47, 1.23, -0.3, 2.0, 3.6], "optB88-vdW": [0.31, 0.86, 3.8, 5.4, 6.5], "RPBE": [0.6, 1.21, 0.0, 2.2, 3.8], "bonds_at_the_saddle": "Si–Cl 2.77 Å", "log10_prefactor": 12.9}, {"step": "Cl* + H* → HCl*", "times": "4", "rev-vdW-DF2": [1.09, 1.17, 1.6, 3.7, 5.1], "r²SCAN+rVV10": [1.31, 1.41, -1.0, 1.5, 3.3], "optB88-vdW": [1.06, 1.15, 1.7, 3.8, 5.2], "RPBE": [0.92, 1.01, 3.2, 5.0, 6.3], "bonds_at_the_saddle": "Cl–H 1.47 Å", "log10_prefactor": 13.9}, {"step": "HCl* → HCl(g)", "times": "4", "rev-vdW-DF2": [0.28, 0.28, 11.7, 12.0, 12.2], "r²SCAN+rVV10": [0.34, 0.34, 10.9, 11.4, 11.7], "optB88-vdW": [0.31, 0.31, 11.3, 11.7, 12.0], "RPBE": [-0.08, 0.0, 13.0, 13.1, 13.1], "log10_prefactor": 14.4}, {"step": "Co* → Co(s)", "reaction_energy_eV": {"rev-vdW-DF2": 1.18, "r²SCAN+rVV10": 1.08, "optB88-vdW": 1.07, "RPBE": 1.26}}, {"step": "Co(s) + Si* → CoSi(s)", "reaction_energy_eV": {"rev-vdW-DF2": -1.18, "r²SCAN+rVV10": -0.94, "optB88-vdW": -1.02, "RPBE": -1.03}}, {"step": "CoSi(s) + Si* → CoSi2(s)", "reaction_energy_eV": {"rev-vdW-DF2": -0.18, "r²SCAN+rVV10": -0.16, "optB88-vdW": -0.19, "RPBE": -0.08}}]}]}, "competing_reactions": {"fastest_steps_of_each_reactant_and_ligand": {"CoH(PF3)4*": [{"step": "CoH(PF3)4* → CoH(PF3)4(g)", "rev-vdW-DF2": [0.54, 0.54, 12.5, 13.1, 13.1], "r²SCAN+rVV10": [0.65, 0.65, 11.3, 12.4, 13.0], "optB88-vdW": [0.75, 0.75, 10.3, 11.5, 12.3], "RPBE": [-0.27, 0.0, 13.0, 13.1, 13.1], "log10_prefactor": 17.9}, {"step": "CoH(PF3)4* → Co(PF3)4* + H*", "values": "as above"}, {"step": "CoH(PF3)4* + H* → Co(PF3)4* + H2*", "rev-vdW-DF2": [0.46, 0.67, 7.2, 8.3, 9.2], "r²SCAN+rVV10": [0.55, 0.9, 4.6, 6.2, 7.4], "optB88-vdW": [0.4, 0.65, 7.4, 8.5, 9.3], "RPBE": [0.9, 0.9, 3.5, 5.3, 6.6], "bonds_at_the_saddle": "Co–H 2.30 Å, H–H 0.91 Å", "log10_prefactor": 14.2}], "SiH2Cl2*": [{"step": "SiH2Cl2* → SiHCl2* + H*", "rev-vdW-DF2": [-0.88, 0.0, 13.0, 12.9, 12.8], "r²SCAN+rVV10": [-1.17, 0.0, 13.0, 13.1, 13.1], "optB88-vdW": [-0.73, 0.0, 12.6, 12.6, 12.5], "RPBE": [-0.7, 0.01, 12.3, 12.2, 12.2], "bonds_at_the_saddle": "Si–H 1.56 Å", "log10_prefactor": 12.9}, {"step": "SiH2Cl2* → SiH2Cl2(g)", "rev-vdW-DF2": [12.0, 12.6, 13.0], "r²SCAN+rVV10": [0.48, 0.48, 11.5, 12.2, 12.6], "optB88-vdW": [0.5, 0.5, 11.2, 11.9, 12.4], "RPBE": [-0.17, 0.0, 13.0, 13.1, 13.1], "log10_prefactor": 16.4}, {"step": "SiH2Cl2* → SiH2Cl* + Cl*", "rev-vdW-DF2": [-0.94, 7.6, 8.4, 8.9], "r²SCAN+rVV10": [-1.22, 0.45, 7.4, 8.2, 8.8], "optB88-vdW": [-0.8, 0.48, 7.1, 7.9, 8.5], "RPBE": [-0.64, 0.73, 4.4, 5.7, 6.7], "bonds_at_the_saddle": "Cl–Si 2.20 Å", "log10_prefactor": 12.1}], "PF3*": [{"step": "PF3* → PF2* + F*", "rev-vdW-DF2": [0.03, 0.87, 3.6, 5.1, 6.3], "r²SCAN+rVV10": [0.01, 0.93, 3.0, 4.7, 5.9], "optB88-vdW": [0.02, 0.89, 3.4, 5.0, 6.1], "RPBE": [0.13, 0.99, 2.3, 4.1, 5.4], "bonds_at_the_saddle": "P–F 2.02 Å", "log10_prefactor": 12.8}, {"step": "PF3* → PF3(g)", "values": "as above"}]}, "the_precursor_alone": {"about": "One dose and purge of the precursor on the clean face at 400 °C, in rev-vdW-DF2's simulation.", "gases_given_off_less_taken_up_per_nm2": {"SiF2(g)": 1.4, "PF3(g)": 1.3, "CoH(PF3)4(g)": -0.56, "H2(g)": 0.28}, "left_on_each_nm2": {"Si*": 6.2, "Co*": 3.9, "P*": 0.97, "SiF*": 0.2}, "one_of_its_routes": "CoH(PF3)4(g) → Co* + 4 PF3(g) + 1/2 H2(g)", "steps": [{"step": "CoH(PF3)4(g) → CoH(PF3)4*", "values": "as above"}, {"step": "CoH(PF3)4* → Co(PF3)4* + H*", "values": "as above"}, {"step": "Co(PF3)4* → Co(PF3)3* + PF3*", "values": "as above"}, {"step": "Co(PF3)3* → Co(PF3)2* + PF3*", "values": "as above"}, {"step": "Co(PF3)2* → Co(PF3)* + PF3*", "values": "as above"}, {"step": "Co(PF3)* → Co* + PF3*", "values": "as above"}, {"step": "PF3* → PF3(g)", "times": "4", "values": "as above"}, {"step": "2 H* → H2*", "times": "1/2", "values": "as above"}, {"step": "H2* → H2(g)", "times": "1/2", "values": "as above"}]}, "by_thermodynamics": {"about": "Each reactant's most favourable overall reaction by itself or with the film, whatever its rate, among the calculated solids and this network's gases, by rev-vdW-DF2's free energy at 300 °C.", "CoH(PF3)4": {"reaction": "2 CoSi2(s) + CoH(PF3)4(g) → 2 CoP2(s) + CoSi(s) + 3 SiF4(g) + 1/2 H2(g)", "electronic energy, and free energy at 200, 300 and 400 °C with each gas at 1 bar, in eV": {"rev-vdW-DF2": [-9.94, -11.48, -11.77, -12.06], "r²SCAN+rVV10": [-9.91, -11.46, -11.75, -12.03], "optB88-vdW": [-10.19, -11.74, -12.03, -12.31], "RPBE": [-9.32, -10.87, -11.16, -11.44]}, "agreement": "The functionals agree on the sign at 300 °C, where they differ by up to 0.87 eV, or 7% of its mean size."}, "SiH2Cl2": {"reaction": "SiH2Cl2(g) → 1/2 Si(s) + 1/2 SiCl4(g) + H2(g)", "electronic energy, and free energy at 200, 300 and 400 °C with each gas at 1 bar, in eV": {"rev-vdW-DF2": [-0.11, -0.29, -0.31, -0.35], "r²SCAN+rVV10": [-0.09, -0.27, -0.3, -0.33], "optB88-vdW": [-0.08, -0.26, -0.29, -0.32], "RPBE": [0.05, -0.13, -0.16, -0.19]}, "agreement": "The functionals agree on the sign at 300 °C, where they differ by up to 0.15 eV, or 57% of its mean size."}}, "decomposition_in_the_gas": {"method": "Single points in Gaussian bases in our DFT code, on PBE0-D3(BJ) structures, for the single steps that a search with the learned potential OrbMol-v2 found likeliest. Saddles have transition-state theory's rates, and bonds that break without one a ceiling, from rejoining at every collision. The rates are for 10 Pa of the vapour in 100 Pa of N2, and are forward ones alone, so less is lost where the products rejoin. Surfaces, chains and routes of several steps aren't counted, and can be far faster. Against 5 measured rates of silanes' and aluminium alkyls' eliminations at high pressure, the rates were off by a mean factor of 18.1 in ωB97M-V, 19.8 in PBE0-D3(BJ) and 86.0 in r²SCAN-D4. As free-energy barriers, in ωB97M-V, 8 differences between them of over 0.2 eV (0.68 on average) were 29% off, and 100% had the right sign. So ωB97M-V missed our pass mark (tenfold, with differences under 50% off and 85% right in sign). No transition metal's rate was checked, nor the slowing at low pressure. These rates aren't in the simulation.", "CoH(PF3)4": {"fastest_at_400_°C": "CoH(PF3)4 → CoH(PF3)3 + PF3", "log10 of a ceiling on the calculated channels' forward rate per second at 200, 300 and 400 °C": {"ωB97M-V": [-0.3, 3.3, 5.7], "PBE0-D3(BJ)": [-1.5, 2.3, 5.0], "r²SCAN-D4": [-3.6, 0.6, 3.5], "ωB97M(2)": [-6.0, -1.4, 1.8], "CCSD(T)": [-2.4, 1.6, 4.3]}}, "SiH2Cl2": {"fastest_at_400_°C": "SiH2Cl2 → SiHCl + HCl", "log10 of the calculated channels' forward rate per second at 200, 300 and 400 °C": {"ωB97M-V": [-18.9, -13.3, -9.4], "PBE0-D3(BJ)": [-17.4, -12.1, -8.4], "r²SCAN-D4": [-18.2, -12.7, -8.9], "ωB97M(2)": [-19.7, -14.0, -10.0], "CCSD(T)": [-19.3, -13.6, -9.7]}}}}, "simulated_growth": {"about": "Simulated every 25 °C. Growth is the metal's atoms a nm² in the last cycle, and counts from 0.15. It's unlimited, as in chemical vapour deposition, if it's over 30 or if a dose of the precursor by itself still deposits over a quarter as much after 200 to 1,900 s of it, on the shared steps, which lack any traps or routes that this cycle's add. That deposit may then still be changing, by tenfold or more. What one reactant deposits otherwise is named at about that share, and etching is a net loss of the metal. Such rates assume an endless supply of gas. Self-limited growth needn't be saturated, since the cycle may clear the residues that stop a reactant by itself. A window is where growth is self-limited, the metal's share of the deposit is within 9 at.% of the film's, the precursor doesn't go on depositing with its residues, and no foreign solid is named. One is named only if it's favoured at the end of every dose (in unlimited growth, of the precursor's), among the elements and the incomplete set of compounds, nearly all binary, that were calculated. The face also has to hold over one atom a nm² of each of its foreign elements, even if only in whole ligands, so a solid may be favoured within a window too. Of several, the one that gains most for each of its atoms is named, though another may be more stable. All four functionals put every checked deposition from a halide, a carbonyl or RuO4 too far uphill, by about half of its enthalpy's mean size, so a lack of growth, or etching, may be false even where they agree.", "doubt": "Any metal from the precursor by itself grows at this compound face's rates, though it would soon cover the face, so such growth may be false. Near or below the simulated amounts of SiCl*, DFT's layers rebuild the face or react, so their saturation is unsure, and a real face may go on reacting.", "rev-vdW-DF2": {"outcomes": {"50 to 650 °C": "no growth of CoSi2"}, "°C": [100, 150, 200, 250, 300, 350, 400], "Co in a cycle": [0.014, 0.014, 0.0089, 0.0064, 0.0093, 0.019, 0.026], "Si in a cycle": [0.028, 0.028, 0.018, 0.013, 0.019, 0.038, 0.052], "Co from the precursor alone": [0, 0, 0, 0.006, 0.0071, 0.0062, 0.011], "still_changing_in_the_last_cycle": "100 to 650 °C", "at_400_°C_where_the_cycles_give_no_growth": {"left_on_each_nm2": {"Si*": 11, "P*": 2.8, "Co*": 2.0, "SiCl*": 1.8}, "most_limiting_step": "CoH(PF3)4* → Co(PF3)4* + H*, in the dose and purge of CoH(PF3)4. Its barrier on the bare face is 0.55 eV. Made ten times faster both ways, it raises the growth a few cycles later from 0.024 to 0.1, the most of 24 tried that pile up no residue. Over the last 20 of 200 more cycles the mean growth is 0.04 with that haste, and 0.011 without."}}, "r²SCAN+rVV10": {"outcomes": {"50 to 650 °C": "no growth of CoSi2"}, "°C": [100, 150, 200, 250, 300, 350, 400], "Co in a cycle": [0, 0.014, 0, 0, 0, 0, 0], "Si in a cycle": [0, 0.029, 0, 0, 0, 0, 0.0063], "Co from the precursor alone": [0.017, 0, 0, 0, 0, 0, 0], "still_changing_in_the_last_cycle": "175 and 450 to 525 °C", "at_400_°C_where_the_cycles_give_no_growth": {"left_on_each_nm2": {"Si*": 6.8, "SiCl*": 4.0, "P*": 2.7, "Co*": 0.46}, "most_limiting_step": "None was confirmed. Making Cl* + H* → HCl* ten times faster both ways raises the growth a few cycles later from 0.0029 to 0.012, the most of 5 tried that pile up no residue, but that gain fades. Over the last 20 of 200 more cycles the mean growth is 0.0011 with that haste, and 0.0014 without. No other step was followed so long."}}, "optB88-vdW": {"outcomes": {"50 to 525 °C": "no growth of CoSi2", "550 to 625 °C": "self-limited growth", "650 °C": "self-limited growth; the precursor by itself deposits more if its residues can form Co2P"}, "°C": [100, 150, 200, 250, 300, 350, 400], "Co in a cycle": [0, 0, 0, 0.0058, 0.011, 0.025, 0.057], "Si in a cycle": [0, 0, 0.0057, 0.011, 0.022, 0.05, 0.11], "Co from the precursor alone": [0, 0, 0, 0.0063, 0.016, 0.029, 0.028], "still_changing_in_the_last_cycle": "250 to 650 °C", "earlier_cycles_that_did_grow_where_the_last_doesn't,_if_ten_or_more": {"275 °C": 10, "300 °C": 14, "325 °C": 19, "350 °C": 26, "375 °C": 27, "400 °C": 34}, "at_400_°C_where_the_cycles_give_no_growth": {"left_on_each_nm2": {"Si*": 14, "P*": 5.0, "Co*": 2.1, "SiCl*": 0.54}, "most_limiting_step": "CoH(PF3)4* → Co(PF3)4* + H*, in the dose and purge of CoH(PF3)4. Its barrier on the bare face is 0.54 eV. Made ten times faster both ways, it raises the growth a few cycles later from 0.047 to 0.13, the most of 19 tried that pile up no residue. Over the last 20 of 200 more cycles the mean growth is 0.051 with that haste, and 0.011 without."}}, "RPBE": {"outcomes": {"50 to 650 °C": "no growth of CoSi2"}, "°C": [100, 150, 200, 250, 300, 350, 400], "Co in a cycle": [0, 0, 0, 0, 0, 0, 0], "Si in a cycle": [0, 0, 0, 0, 0, 0, 0], "Co from the precursor alone": [0, 0, 0, 0, 0, 0, "etches all within reach"], "still_changing_in_the_last_cycle": "550 and 600 °C", "at_400_°C_where_the_cycles_give_no_growth": {"left_on_each_nm2": {"Si*": 10, "Co*": 4.5}, "most_limiting_step": "Cl* + H* → HCl*, in the dose and purge of SiH2Cl2. Its barrier on the bare face is 1.01 eV. Made ten times faster both ways, it raises the growth a few cycles later from 0.00016 to 0.0015, the most of 12 tried that pile up no residue. Over the last 20 of 200 more cycles the mean growth is 0.0042 with that haste, and 0.00019 without."}}, "rev-vdW-DF2, if every adsorbate crowds every other": {"50 to 650 °C": "no growth of CoSi2"}, "rev-vdW-DF2, if a metal atom can join or leave the film with one halogen, as at a kink": {"50 to 650 °C": "no growth of CoSi2"}}, "one_simulated_cycle": {"about": "Cycle 100 of rev-vdW-DF2's simulation at 400 °C, on each nm². Only the largest amounts are given.", "doses": [{"dose": "CoH(PF3)4", "gases_given_off_less_taken_up": {"SiCl2(g)": 0.18, "PF3(g)": 0.056, "CoH(PF3)4(g)": -0.015, "H2(g)": 0.0075, "SiF2(g)": 0.0065}, "left_after_its_purge": {"Si*": 12, "P*": 2.8, "Co*": 2.3, "SiCl*": 1.4}, "change_in_solids": {"CoSi2(s)": -0.27}}, {"dose": "SiH2Cl2", "gases_given_off_less_taken_up": {"SiH2Cl2(g)": -4800, "H2(g)": 4800, "SiCl2(g)": 4800, "HCl(g)": 0.13, "SiHCl3(g)": 0.0097}, "left_after_its_purge": {"Si*": 11, "P*": 2.8, "Co*": 2.0, "SiCl*": 1.8}, "change_in_solids": {"CoSi2(s)": 0.3}}], "atoms_still_piling_up_in_each_cycle": {"Si": 0.0064}}, "simulated_window_up_to_400_°C": {"rev-vdW-DF2": "none", "r²SCAN+rVV10": "none", "optB88-vdW": "none", "RPBE": "none", "agreement": "No functional has one.", "rev-vdW-DF2, if every adsorbate crowds every other": "none", "rev-vdW-DF2, if a metal atom can join or leave the film with one halogen, as at a kink": "none"}}